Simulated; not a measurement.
{"formula": "WB4", "space_group": "P6_3/mmc", "property": "the elastic constants, and the bulk, shear and Young's moduli", "method": {"name": "small strains, starting from the crystal as relaxed in BLYP", "program": "our DFT code", "run_in": "BLYP", "as_run": ["Our DFT code strained the relaxed crystal, in BLYP."], "by_quantity": ["bulk modulus: BLYP, Hill's mean"], "in_general": "The cell is strained slightly along each independent direction, its atoms are relaxed, and the elastic constants are read from the stresses, in the ground state's own method and magnetic order. The moduli are Hill's means for a dense polycrystal at 0 K. They say how a perfect crystal gives at first, and nothing of when it yields or breaks. Our DFT code, VASP or ABINIT gives the forces and stresses, and our own scripts fit the constants to them. Outside our DFT code they also relax the atoms, and they correct VASP's stress for its cutoff.", "caveats": ["Two compounds called WB₄ have this group. This is the stoichiometric one, made under high pressure, and a model of the usual one, which is about WB₄.₂, is calculated apart."]}, "notes": ["Our DFT code strained the relaxed crystal, in BLYP."], "structure": {"cell": {"a": 2.992, "c": 11.036}, "sites": [["W", "2c", "1/3", "2/3", 0.25], ["B", "4f", "1/3", "2/3", 0.0464], ["B", "4f", "1/3", "2/3", 0.6098]], "relaxed_in": "BLYP", "starting_structure": "a calculated one from the Open Quantum Materials Database"}, "values": {"bulk_modulus_in_GPa": 271, "shear_modulus_in_GPa": 178, "Young's_modulus_in_GPa": 439}, "notes_on_the_results": {"notes": ["Elastic constants in GPa (atoms relaxed under strains of about 2%, x along a and y in the plane of a and b): C₁₁ = 506, C₁₂ = 103, C₁₃ = 97.2, C₃₃ = 904, C₄₄ = 114.", "A polycrystal, by Hill's mean: bulk modulus 271 GPa, shear modulus 178 GPa, Young's modulus 439 GPa, Poisson's ratio 0.23."]}, "run_times": {"this_calculation": ["Our DFT code, BLYP relaxation in a fixed cell for the elastic constants, 4 runs (10 atoms, 3,174 k-points): from 15 s (4 steps) to 59 s (6 steps) on 16 vCPUs, summing to 2.1 min."]}}